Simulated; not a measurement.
{"series": "Wet etching by water, with 1 further water molecule: Si–SiH₃, with H or SiH₃ on the centre", "what_changes": "the number of SiH₃ groups on the centre", "about": "These values are gathered from the members' own records, and the series may have further members that aren't given here. A pair of members is compared in the methods that have both. The methods disagree on it if two put it in opposite orders, each by more than any stated margin, and it's otherwise too close to tell if one is within that margin. Signs are counted likewise. A percentage is null where the mean size is within the margin. Agreement between methods doesn't show that they're right.", "quantities": [{"quantity": "the free-energy barrier at 25 °C, in kJ/mol, as the largest rise from the separate reactants, their complex or an intermediate", "methods_and_checks": ["Each cluster is a free molecule, whose name gives the bond that breaks after a dash, or as atoms 1 and 2 of its SMILES, and one step's rate isn't a film's etch rate. The functionals' values are def2-TZVPD single points by PySCF 2.15.1, in SMD water unless another continuum is named, on B3LYP-D4's structures, which a learned potential proposed, and with B3LYP-D4's vibrations. Any CCSD(T) is Psi4 1.11's DLPNO, with MP2's correction to the basis limit and ωB97M-V's solvation. The separate reactants are the cluster alone, and the etchant with its waters, each at 1 mol/L but for water, which is pure. Every method's barrier is along the path whose top is the lowest found by ωB97M-V, though it may start from a minimum beside that path, and every method's highest free energy is on that same path, which needn't be the lowest by the other methods. These calculations missed their check against measurements. ωB97M-V's barriers are 13 kJ/mol (17%) off on average for molecules in water, and order 49 of 53 clearly different pairs rightly, but its differences are about as far off as the measured ones are large. Against films' etch rates it's 27 kJ/mol (30%) off for Si, Ge and their compounds, and 44 (54%) too low for metals' oxides. It orders only 24 of 35 clear pairs of films rightly, and wrongly makes nitride faster than silica in dilute HF, and Ge slower than Si in H₂O₂."], "members": [{"member": "SiH₃–SiH₃", "note": "Direct.", "ωB97M-V": 154.2, "PBE0-D3(BJ)": 152.2, "r²SCAN-D4": 149.9, "LC-ωPBE-D3(BJ)": 169.0, "CCSD(T)": 167.2, "ωB97M-V in C-PCM": 157.3}, {"member": "SiH₂(SiH₃)–SiH₃", "note": "Direct.", "ωB97M-V": 158.5, "PBE0-D3(BJ)": 156.1, "r²SCAN-D4": 154.2, "LC-ωPBE-D3(BJ)": 172.7, "CCSD(T)": 172.7, "ωB97M-V in C-PCM": 161.5}, {"member": "SiH(SiH₃)₂–SiH₃", "note": "Direct. Its record lists a doubt.", "ωB97M-V": 163.0, "PBE0-D3(BJ)": 160.5, "r²SCAN-D4": 159.2, "LC-ωPBE-D3(BJ)": 176.8, "CCSD(T)": 177.9, "ωB97M-V in C-PCM": 166.1}], "agreement": {"margin": 4.0, "all methods": {"on_each_member's_sign": {"agree": 3, "disagree": 0}, "on_each_pair's_order": {"agree": 2, "disagree": 0, "too_close_to_tell": 1}}, "PBE0-D3(BJ) against ωB97M-V": {"on_each_member's_sign": {"agree": 3, "disagree": 0}, "on_each_pair's_order": {"agree": 2, "disagree": 0, "too_close_to_tell": 1}, "mean_difference": -2.3, "mean_absolute_difference_as_percent_of_the_mean_size": 1.5, "mean_absolute_difference_in_changes_between_members_as_percent_of_their_mean_size": 5.7}, "r²SCAN-D4 against ωB97M-V": {"on_each_member's_sign": {"agree": 3, "disagree": 0}, "on_each_pair's_order": {"agree": 3, "disagree": 0}, "mean_difference": -4.13, "mean_absolute_difference_as_percent_of_the_mean_size": 2.6, "mean_absolute_difference_in_changes_between_members_as_percent_of_their_mean_size": 5.7}, "LC-ωPBE-D3(BJ) against ωB97M-V": {"on_each_member's_sign": {"agree": 3, "disagree": 0}, "on_each_pair's_order": {"agree": 2, "disagree": 0, "too_close_to_tell": 1}, "mean_difference": 14.3, "mean_absolute_difference_as_percent_of_the_mean_size": 9.0, "mean_absolute_difference_in_changes_between_members_as_percent_of_their_mean_size": 11.4}, "CCSD(T) against ωB97M-V": {"on_each_member's_sign": {"agree": 3, "disagree": 0}, "on_each_pair's_order": {"agree": 3, "disagree": 0}, "mean_difference": 14.0, "mean_absolute_difference_as_percent_of_the_mean_size": 8.9, "mean_absolute_difference_in_changes_between_members_as_percent_of_their_mean_size": 21.6}, "ωB97M-V in C-PCM against ωB97M-V": {"on_each_member's_sign": {"agree": 3, "disagree": 0}, "on_each_pair's_order": {"agree": 3, "disagree": 0}, "mean_difference": 3.07, "mean_absolute_difference_as_percent_of_the_mean_size": 1.9, "mean_absolute_difference_in_changes_between_members_as_percent_of_their_mean_size": 1.1}}}, {"quantity": "the path's highest free energy above the separate reactants at 25 °C, in kJ/mol", "methods_and_checks": ["Each cluster is a free molecule, whose name gives the bond that breaks after a dash, or as atoms 1 and 2 of its SMILES, and one step's rate isn't a film's etch rate. The functionals' values are def2-TZVPD single points by PySCF 2.15.1, in SMD water unless another continuum is named, on B3LYP-D4's structures, which a learned potential proposed, and with B3LYP-D4's vibrations. Any CCSD(T) is Psi4 1.11's DLPNO, with MP2's correction to the basis limit and ωB97M-V's solvation. The separate reactants are the cluster alone, and the etchant with its waters, each at 1 mol/L but for water, which is pure. Every method's barrier is along the path whose top is the lowest found by ωB97M-V, though it may start from a minimum beside that path, and every method's highest free energy is on that same path, which needn't be the lowest by the other methods. These calculations missed their check against measurements. ωB97M-V's barriers are 13 kJ/mol (17%) off on average for molecules in water, and order 49 of 53 clearly different pairs rightly, but its differences are about as far off as the measured ones are large. Against films' etch rates it's 27 kJ/mol (30%) off for Si, Ge and their compounds, and 44 (54%) too low for metals' oxides. It orders only 24 of 35 clear pairs of films rightly, and wrongly makes nitride faster than silica in dilute HF, and Ge slower than Si in H₂O₂."], "members": [{"member": "SiH₃–SiH₃", "ωB97M-V": 154.2, "PBE0-D3(BJ)": 152.2, "r²SCAN-D4": 149.9, "LC-ωPBE-D3(BJ)": 169.0, "CCSD(T)": 167.2, "ωB97M-V in C-PCM": 157.3}, {"member": "SiH₂(SiH₃)–SiH₃", "ωB97M-V": 158.5, "PBE0-D3(BJ)": 156.1, "r²SCAN-D4": 154.2, "LC-ωPBE-D3(BJ)": 172.7, "CCSD(T)": 172.7, "ωB97M-V in C-PCM": 161.5}, {"member": "SiH(SiH₃)₂–SiH₃", "ωB97M-V": 163.0, "PBE0-D3(BJ)": 160.5, "r²SCAN-D4": 159.2, "LC-ωPBE-D3(BJ)": 176.8, "CCSD(T)": 177.9, "ωB97M-V in C-PCM": 166.1}], "agreement": {"margin": 4.0, "all methods": {"on_each_member's_sign": {"agree": 3, "disagree": 0}, "on_each_pair's_order": {"agree": 2, "disagree": 0, "too_close_to_tell": 1}}, "PBE0-D3(BJ) against ωB97M-V": {"on_each_member's_sign": {"agree": 3, "disagree": 0}, "on_each_pair's_order": {"agree": 2, "disagree": 0, "too_close_to_tell": 1}, "mean_difference": -2.3, "mean_absolute_difference_as_percent_of_the_mean_size": 1.5, "mean_absolute_difference_in_changes_between_members_as_percent_of_their_mean_size": 5.7}, "r²SCAN-D4 against ωB97M-V": {"on_each_member's_sign": {"agree": 3, "disagree": 0}, "on_each_pair's_order": {"agree": 3, "disagree": 0}, "mean_difference": -4.13, "mean_absolute_difference_as_percent_of_the_mean_size": 2.6, "mean_absolute_difference_in_changes_between_members_as_percent_of_their_mean_size": 5.7}, "LC-ωPBE-D3(BJ) against ωB97M-V": {"on_each_member's_sign": {"agree": 3, "disagree": 0}, "on_each_pair's_order": {"agree": 2, "disagree": 0, "too_close_to_tell": 1}, "mean_difference": 14.3, "mean_absolute_difference_as_percent_of_the_mean_size": 9.0, "mean_absolute_difference_in_changes_between_members_as_percent_of_their_mean_size": 11.4}, "CCSD(T) against ωB97M-V": {"on_each_member's_sign": {"agree": 3, "disagree": 0}, "on_each_pair's_order": {"agree": 3, "disagree": 0}, "mean_difference": 14.0, "mean_absolute_difference_as_percent_of_the_mean_size": 8.9, "mean_absolute_difference_in_changes_between_members_as_percent_of_their_mean_size": 21.6}, "ωB97M-V in C-PCM against ωB97M-V": {"on_each_member's_sign": {"agree": 3, "disagree": 0}, "on_each_pair's_order": {"agree": 3, "disagree": 0}, "mean_difference": 3.07, "mean_absolute_difference_as_percent_of_the_mean_size": 1.9, "mean_absolute_difference_in_changes_between_members_as_percent_of_their_mean_size": 1.1}}}, {"quantity": "the free energy of the whole reaction with the neutral reagent, between separate molecules with no explicit water at 25 °C, in kJ/mol", "methods_and_checks": ["Each cluster is a free molecule, whose name gives the bond that breaks after a dash, or as atoms 1 and 2 of its SMILES, and one step's rate isn't a film's etch rate. The functionals' values are def2-TZVPD single points by PySCF 2.15.1, in SMD water unless another continuum is named, on B3LYP-D4's structures, which a learned potential proposed, and with B3LYP-D4's vibrations. Any CCSD(T) is Psi4 1.11's DLPNO, with MP2's correction to the basis limit and ωB97M-V's solvation. The separate reactants are the cluster alone, and the etchant with its waters, each at 1 mol/L but for water, which is pure.", "Against eight measured equilibria, ωB97M-V's net reactions are 28 kJ/mol (109%) too favourable for the four in which HF replaces a borate's OH, and 6 (47%) off on average for the rest."], "members": [{"member": "SiH₃–SiH₃", "ωB97M-V": -83.8, "PBE0-D3(BJ)": -62.8, "r²SCAN-D4": -75.6, "LC-ωPBE-D3(BJ)": -70.0, "CCSD(T)": -78.4, "ωB97M-V in C-PCM": -87.9}, {"member": "SiH₂(SiH₃)–SiH₃", "ωB97M-V": -72.9, "PBE0-D3(BJ)": -51.1, "r²SCAN-D4": -63.9, "LC-ωPBE-D3(BJ)": -58.8, "CCSD(T)": -66.5, "ωB97M-V in C-PCM": -77.0}, {"member": "SiH(SiH₃)₂–SiH₃", "ωB97M-V": -60.4, "PBE0-D3(BJ)": -39.5, "r²SCAN-D4": -52.9, "LC-ωPBE-D3(BJ)": -45.9, "CCSD(T)": -53.1, "ωB97M-V in C-PCM": -64.4}], "agreement": {"margin": 4.0, "all methods": {"on_each_member's_sign": {"agree": 3, "disagree": 0}, "on_each_pair's_order": {"agree": 3, "disagree": 0}}, "PBE0-D3(BJ) against ωB97M-V": {"on_each_member's_sign": {"agree": 3, "disagree": 0}, "on_each_pair's_order": {"agree": 3, "disagree": 0}, "mean_difference": 21.2, "mean_absolute_difference_as_percent_of_the_mean_size": 29.3, "mean_absolute_difference_in_changes_between_members_as_percent_of_their_mean_size": 3.8}, "r²SCAN-D4 against ωB97M-V": {"on_each_member's_sign": {"agree": 3, "disagree": 0}, "on_each_pair's_order": {"agree": 3, "disagree": 0}, "mean_difference": 8.23, "mean_absolute_difference_as_percent_of_the_mean_size": 11.4, "mean_absolute_difference_in_changes_between_members_as_percent_of_their_mean_size": 6.4}, "LC-ωPBE-D3(BJ) against ωB97M-V": {"on_each_member's_sign": {"agree": 3, "disagree": 0}, "on_each_pair's_order": {"agree": 3, "disagree": 0}, "mean_difference": 14.1, "mean_absolute_difference_as_percent_of_the_mean_size": 19.5, "mean_absolute_difference_in_changes_between_members_as_percent_of_their_mean_size": 3.0}, "CCSD(T) against ωB97M-V": {"on_each_member's_sign": {"agree": 3, "disagree": 0}, "on_each_pair's_order": {"agree": 3, "disagree": 0}, "mean_difference": 6.37, "mean_absolute_difference_as_percent_of_the_mean_size": 8.8, "mean_absolute_difference_in_changes_between_members_as_percent_of_their_mean_size": 8.1}, "ωB97M-V in C-PCM against ωB97M-V": {"on_each_member's_sign": {"agree": 3, "disagree": 0}, "on_each_pair's_order": {"agree": 3, "disagree": 0}, "mean_difference": -4.07, "mean_absolute_difference_as_percent_of_the_mean_size": 5.6, "mean_absolute_difference_in_changes_between_members_as_percent_of_their_mean_size": 0.4}}}]}